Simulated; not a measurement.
{"formula": "ScFe2Si2", "space_group": "I4/mmm", "property": "magnetic ground state among collinear orders", "method": {"name": "r²SCAN", "program": "dft", "known_error": "On metals of V to Ni other than oxides and halides in our tests, it told rightly whether a magnet has a net moment or is an antiferromagnet in 82 of 96, made strong magnets' net moments 14% too large on average, and gave moments to 13 of 22 that have no magnetic order. Its competing phases and elements may have used any of our builds. Put on one zero, their energies agreed within 0.13 meV per atom in nine of ten, but about one magnetic run in fifty ended in another state."}, "notes": ["The moments are spins alone, and a site's is that within a sphere whose radius is about 0.4 of its atom's shortest bond.", "The polarisation is averaged over about 0.1 eV.", "Moments that are too large can reverse the polarisation's sign, as they do in iron.", "r²SCAN puts the magnetic metals Cr, Fe and Co too low in energy beside many of their compounds, so one that has been made can seem unstable, most of all where that element is among its competing phases.", "In our tests r²SCAN made most magnetic metals' net moments too large, a few by over half. A weak moment can be several times too large, and even a large one may not be real."], "caution": "Some of these results are doubtful; see the notes after them.", "values": {"magnetic_order": "ferromagnetic", "kind_of_order_is_decided_in_this_method": true, "net_moment_μB_per_formula_unit": 4.86, "magnetisation_T": 0.79, "site_moments_μB": {"Sc": 0.04, "Fe": 2.5, "Si": -0.05}, "spin_polarisation_at_fermi_level_percent": 7, "list_of_orders": [{"order": "parallel spins", "energy_meV_per_magnetic_atom": 0}, {"order": "spins opposed in none of the Fe–Fe pairs at 2.62 Å and 1/6 at 5.24 Å", "energy_meV_per_magnetic_atom": 22}, {"order": "spins opposed in none of the Fe–Fe pairs at 2.62 Å and 1/3 at 5.24 Å", "energy_meV_per_magnetic_atom": 55}, {"order": "spins opposed in 1/4 of the Fe–Fe pairs at 2.62 Å and 2/3 at 5.24 Å", "energy_meV_per_magnetic_atom": 112}, {"order": "spins opposed in all of the Fe–Fe pairs at 2.62 Å and none at 5.24 Å", "energy_meV_per_magnetic_atom": 259}]}, "structure": {"cell": {"a": 3.705, "c": 10.472}, "sites": [["Sc", "2a", 0, 0, 0], ["Fe", "4d", 0, 0.5, 0.25], ["Si", "4e", 0, 0, 0.3903]], "relaxed_in": "r²SCAN", "starting_structure": "a calculated one from the Alexandria database"}, "ground_state": {"method": "r²SCAN", "program": "dft", "energy_above_hull_meV_per_atom": 30}, "notes_on_the_results": {"notes": ["By their coarse meshes of k-points, the list's energies can be several meV off.", "The crystal lies 30 meV per atom above another structure of this formula, a measured one (COD 8104171) in space group Pbcm.", "This is the lowest state found from 16 collinear starts. The list's distances and energies, per Fe, are from rougher runs with fewer k-points, on the structure relaxed from parallel spins. With the two compared states relaxed and with the full k-points, the best other state lies 23 meV per Fe higher. The best other state turns over less often than the simplest orders do, as with two layers up and two down, or unevenly, as with one spin in four. Against parallel spins, the lowest of the simplest lies at +55 meV per Fe in the rougher runs. The list leaves out further states, from +153 up."]}}